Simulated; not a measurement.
{"formula": "Ni2Rh4Zn", "space_group": "C2/m", "property": "magnetic ground state among collinear orders", "method": {"name": "r²SCAN", "program": "dft", "known_error": "On metals of V to Ni other than oxides and halides in our tests, it told rightly whether a magnet has a net moment or is an antiferromagnet in 82 of 96, made strong magnets' net moments 14% too large on average, and gave moments to 13 of 22 that have no magnetic order. Its competing phases and elements may have used any of our builds. Put on one zero, their energies agreed within 0.13 meV per atom in nine of ten, but about one magnetic run in fifty ended in another state."}, "notes": ["The moments are spins alone, and a site's is that within a sphere whose radius is about 0.4 of its atom's shortest bond.", "A label such as Rh1 counts that element's sites, in the structure's order.", "The polarisation is averaged over about 0.1 eV.", "Moments that are too large can reverse the polarisation's sign, as they do in iron.", "In our tests r²SCAN made most magnetic metals' net moments too large, a few by over half. A weak moment can be several times too large, and even a large one may not be real."], "caution": "Some of these results are doubtful; see the notes after them.", "values": {"magnetic_order": "ferromagnetic", "kind_of_order_is_decided_in_this_method": false, "net_moment_μB_per_formula_unit": 3.66, "magnetisation_T": 0.47, "site_moments_μB": {"Ni": 0.87, "Rh1": 0.45, "Rh2": 0.61}, "spin_polarisation_at_fermi_level_percent": 2, "list_of_orders": [{"order": "parallel spins", "energy_meV_per_magnetic_atom": 0}, {"order": "spins opposed in none of the Rh2–Rh2 pairs at 2.59 Å, none of the Ni–Ni pairs at 2.61 Å, none of the Ni–Rh2 pairs at 2.61 Å, none of the Ni–Ni pairs at 2.63 Å and all of the Rh1–Rh1 pairs at 2.69 Å", "energy_meV_per_magnetic_atom": 2.7}, {"order": "spins opposed in all of the Rh2–Rh2 pairs at 2.59 Å, all of the Ni–Ni pairs at 2.61 Å, none of the Ni–Rh2 pairs at 2.61 Å, none of the Ni–Ni pairs at 2.63 Å and none of the Rh1–Rh1 pairs at 2.69 Å (0.6 μB on Ni and 0.2 μB on Rh)", "energy_meV_per_magnetic_atom": 15.4}]}, "structure": {"cell": {"a": 8.377, "b": 3.684, "c": 5.896, "beta": 97.01}, "sites": [["Ni", "4i", 0.1426, 0, 0.4329], ["Rh", "4i", 0.2868, 0, 0.8479], ["Rh", "4i", 0.4262, 0, 0.2935], ["Zn", "2a", 0, 0, 0]], "relaxed_in": "r²SCAN", "starting_structure": "a calculated one from the Alexandria database"}, "ground_state": {"method": "r²SCAN", "program": "dft", "energy_above_hull_meV_per_atom": 56}, "notes_on_the_results": {"notes": ["By their coarse meshes of k-points, the list's energies can be several meV off.", "The magnetic order is undecided, since the lowest states are too close to rank with confidence. One of them has opposed spins and no net moment, and the values are for another.", "This is the lowest state found from 34 collinear starts. The list's distances and energies, per Ni or Rh atom, are from rougher runs with fewer k-points, on the structure relaxed from parallel spins. With the two compared states relaxed and with the full k-points, the best other state lies 2.8 meV per Ni or Rh atom higher. The list leaves out further states, from +16.3 up."]}}